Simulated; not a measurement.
{"formula": "Sc2Pd3Cu4", "space_group": "C2/m", "property": "relaxed structure and formation energy", "method": {"name": "r²SCAN", "program": "dft", "known_error": "On alloys and other crystals with few anions or none in our tests, it missed measured formation enthalpies by 0.05 eV per atom and volumes by 1.5% on average. Its competing phases and elements may have used any of our builds. Put on one zero, their energies agreed within 0.13 meV per atom in nine of ten, but about one magnetic run in fifty ended in another state."}, "notes": ["A learned potential took the relaxation's first steps, and DFT finished it. No distortion of lower symmetry was looked for, except any that an order of spins or orbitals brings, so the crystal may be unstable against one.", "The hull is built from a list of measured and predicted phases of these elements, in the same method. Most of those were relaxed by a learned potential and then loosely by DFT, which in a few left the potential's cell as it was.", "In our tests the cohesive energies of 22 transition metals missed by 0.4 eV per atom on average, and a compound carries its elements' errors in proportion.", "The states at the Fermi level are averaged over about 0.1 eV.", "A label such as Pd1 counts that element's sites, in the structure's order.", "The formation energy is relative to hcp Sc (ferromagnetic in r²SCAN, unlike the real metal; the moments lower that metal by about 40 meV per Sc atom), fcc Pd (ferromagnetic in r²SCAN, unlike the real metal; the moments lower that metal by about 10 meV per Pd atom) and fcc Cu.", "Our list of phases has no other structure of this formula, so none was compared."], "values": {"formation_energy_eV_per_atom": -0.462, "energy_above_hull_meV_per_atom": 82, "cohesive_energy_eV_per_atom": 4.45, "band_gap_eV": 0.0, "states_at_fermi_level_per_eV_per_atom": 0.48, "unenhanced_sommerfeld_coefficient_mJ_per_K2_per_mol_of_atoms": 1.14, "density_g_per_cm3": 8.45, "volume_Å3_per_atom": 14.48, "magnetic_order": "none", "dimensions_of_bonding": 3, "is_polar": false, "nearest_neighbours_Å": {"Cu–Cu": 2.64, "Sc–Pd": 2.66}, "neighbours": {"Sc": "5 Pd (2 at 2.66, 2 at 2.70 and 1 at 2.75 Å) and 7 Cu at 2.73 to 2.80 Å [cuboctahedron]", "Pd1": "4 Sc at 2.70 Å and 8 Cu (2 at 2.75, 4 at 2.76 and 2 at 2.77 Å) [cuboctahedron]", "Pd2": "3 Sc (2 at 2.66 and 1 at 2.75 Å), 6 Cu (2 at 2.69, 3 at 2.71 and 1 at 2.88 Å) and 3 Pd (1 at 2.69 and 2 at 2.87 Å) [cuboctahedron]", "Cu1": "3 Cu (2 at 2.69 and 1 at 2.71 Å), 6 Pd at 2.69 to 2.88 Å and 3 Sc (1 at 2.73 and 2 at 2.78 Å) [cuboctahedron]", "Cu2": "4 Cu (2 at 2.64 and 2 at 2.69 Å), 4 Pd (1 at 2.71, 2 at 2.76 and 1 at 2.77 Å) and 4 Sc (1 at 2.74, 1 at 2.79 and 2 at 2.80 Å) [cuboctahedron]"}, "shortest_distances_of_other_pairs_Å": {"Sc–Sc": 3.81}, "lowest_mixture_of_other_formulas": [{"formula": "ScPdCu4", "space_group": "F-43m", "share_of_atoms": 0.611, "formation_energy_eV_per_atom": -0.35, "structure_is_from": "OQMD"}, {"formula": "Sc2Pd5Cu", "space_group": "Pbam", "share_of_atoms": 0.296, "formation_energy_eV_per_atom": -0.832, "structure_is_by_analogy": true}, {"formula": "ScPd", "space_group": "Pm-3m", "share_of_atoms": 0.093, "formation_energy_eV_per_atom": -0.908, "structure_is_from": "the Materials Project"}], "energy_above_that_mixture_meV_per_atom": 82}, "structure": {"cell": {"a": 8.939, "b": 3.815, "c": 8.208, "beta": 111.35}, "sites": [["Sc", "4i", 0.3334, 0, 0.7734], ["Pd", "2a", 0, 0, 0], ["Pd", "4i", 0.3383, 0, 0.4398], ["Cu", "4i", 0.0059, 0, 0.6676], ["Cu", "4i", 0.3318, 0, 0.107]], "relaxed_in": "r²SCAN", "before_relaxation": {"source": "a calculated one from the Alexandria database", "space_group": "C2/m", "cell": {"a": 9.008, "b": 3.875, "c": 8.285, "beta": 111.31}, "sites": [["Sc", "4i", 0.3335, 0, 0.7729], ["Pd", "2a", 0, 0, 0], ["Pd", "4i", 0.3377, 0, 0.4393], ["Cu", "4i", 0.0049, 0, 0.6667], ["Cu", "4i", 0.3317, 0, 0.1067]]}}, "notes_on_the_results": {"notes": ["No lower state came from starting with parallel or opposed spins."]}, "run_times": {"relaxation_and_ground_state": ["The learned potential PET-MAD, first guess at the structure, which DFT may not use (9 atoms): 15 s on 4 vCPUs (AMD EPYC).", "r²SCAN single point, 9 runs (9 atoms): from 12 s (240 k-points, light settings) to 29 s (240 k-points, spin-polarised, light settings) on 4 vCPUs (AMD EPYC), summing to 2.5 min.", "r²SCAN single point, 5 runs: from 9 s (9 atoms, 675 k-points) to 33 s (18 atoms, 160 k-points, spin-polarised, light settings) on 16 vCPUs, summing to 91 s.", "r²SCAN relaxation, 2 runs (9 atoms): 9 s (288 k-points, 5 steps) and 17 s (675 k-points, 4 steps) on 16 vCPUs (AMD EPYC).", "r²SCAN single point with band energies (9 atoms, 384 k-points, bands at 482 k-points): 15 s on 16 vCPUs (Intel Xeon).", "Together these used 46 vCPU-minutes."]}}